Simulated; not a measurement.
{"formula": "Ba4AuO", "space_group": "P2_1/m", "property": "orbital make-up of the electronic states", "method": {"name": "r²SCAN, with Löwdin's projections of the states", "program": "our DFT code", "known_error": "In our tests on 61 crystals, our DFT code and VASP agreed within 0.05 eV on a centre and 1 point on a share nine times in ten, but another choice of orbitals often changes a share by 10 to 60% of itself, and typically moves a centre by 0.1 eV, or by 0.3 for an early metal's d and 0.7 for a metal's p."}, "notes": ["Our DFT code projects the states on free atoms' orbitals, made orthogonal by Löwdin's method, and our own script averages over energy, so counts and shares are approximate.", "The values leave out spin–orbit coupling."], "caution": "Some of these results are doubtful; see the notes after them.", "structure": {"cell": {"a": 7.777, "b": 9.648, "c": 7.546, "beta": 88.97}, "sites": [["Ba", "2e", 0.2023, 0.25, 0.3261], ["Ba", "2e", 0.8506, 0.25, 0.7341], ["Ba", "4f", 0.3045, 0.0331, 0.7772], ["Au", "2e", 0.5227, 0.25, 0.0281], ["O", "2e", 0.1632, 0.25, 0.6548]], "relaxed_in": "r²SCAN", "starting_structure": "a calculated one from the Alexandria database"}, "values": {"filled_shells": null, "shares_at_the_fermi_level_percent": null}, "ground_state": {"method": "r²SCAN", "program": "our DFT code", "energy_above_hull_meV_per_atom": 24, "magnetic_order": "none"}, "notes_on_the_results": {"notes": ["A run for this analysis departs from the ground state's: a moment differs by 0.17 μB. So one of the two isn't converged, or they are in different states. For that reason its figures, which follow, don't count as the crystal's values. Filled states per atom, of the shells that this analysis covers, with their centre, and in brackets their mean energies around the 10% and the 90% mark: Ba 5p, 5.9 electrons at −14.42 eV (−14.66 to −13.97); Au 5d, 9.9 electrons at −4.73 eV (−4.80 to −4.64); O 2p, 5.3 electrons at −3.82 eV (−4.33 to −3.46). Energies are from the Fermi level, and states are counted down to −12 eV, or −17 for Ba 5p. A shell may have gaps between its marks, and a little weight in a distant band can pull either one far out.", "A run for this analysis departs from the ground state's: a moment differs by 0.17 μB. So one of the two isn't converged, or they are in different states. For that reason its figures, which follow, don't count as the crystal's values. States at the Fermi level, per eV and per atom of each element: Ba 5d 0.747, Au 5d 0.015 and O 2p 0.091. So the states there are 71% Ba 5d, 2% O 2p and 27% in other orbitals. The d shell of Ba is wide enough to take in part of its neighbours' states, so its share can be too high. All the states, of both spins, per eV and atom: 0.705 at the Fermi level. Below it they average 0.621 over 0.3 eV and 0.528 over 1.5 eV, and above it 0.704 and 1.230. Within 1.5 eV of the Fermi level, and averaged over about 0.1 eV, that density is highest (1.61) at +1.05 eV. It is lowest (0.23) at −1.15 eV.", "The remaining notes are on the crystal's structure and ground state.", "The crystal's relaxation moved far from the starting structure.", "No moments are counted, by the atomic spheres and the net moment, but the run that gives the ground state's energy is spin-polarised, which the real crystal may not be. Its spin density's absolute value adds up to 0.19 μB per atom. Other results here may be for a state without spin."]}, "run_times": {"this_property": ["Our DFT code, r²SCAN single point with density of states, 4 runs (12 atoms, 567-point k-mesh for the density of states, spin-polarised): from 4.3 min (100 k-points) to 7.4 min (294 k-points) on 16 vCPUs (AMD EPYC), summing to 23 min.", "Of these, the runs added for the analysis of the shells (methods run: r²SCAN) used 3.2 vCPU-hours.", "Of these, the runs added for the analysis of the Fermi level (methods run: r²SCAN) used 2.9 vCPU-hours.", "A calculation may also rest on runs that weren't added for it."]}}